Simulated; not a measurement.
{"material": "amorphous Hf₉₅Ge₅ oxide", "nominal_atomic_percent": {"Ge": 1.67, "Hf": 31.67, "O": 66.67}, "how_its_cells_were_made": "The learned potential PET-MAD-S 1.6 cooled 6 melts of about 99 atoms (starting temperature 4200 to 4500 K) at 92 to 99 K/ps, with its pressure corrected to DFT's, to 45% of their starting temperature, and then to 300 K in a few ps. VASP, in r²SCAN+rVV10 without spin, then relaxed each glass's atoms and volume at 0 K. Springs kept the hot anions from pairing. So fast a quench leaves more disorder than a real glass has, and the composition may really crystallise or unmix.", "cell": "Number 1 of 6. One cell's values scatter about the glass's.", "atoms_in_the_cell": {"Ge": 2, "Hf": 31, "O": 66}, "structure": {"method": "A learned potential's quench, last relaxed in r²SCAN+rVV10 by our DFT code.", "cubic_cell_side_angstrom": 10.687, "positions_angstrom": {"Ge": [[1.61, 10.49, 0.57], [6.1, 6.34, 6.26]], "Hf": [[1.58, 0.11, 6.03], [0.05, 7.66, 0.62], [10.48, 2.57, 10.41], [2.02, 4.22, 1.49], [2.92, 6.25, 4.82], [1.32, 3.54, 6.36], [8.76, 5.15, 0.97], [6.96, 3.9, 3.97], [1.13, 8.75, 8.36], [10.18, 4.94, 4.11], [8.97, 0.31, 3.74], [1.49, 1.7, 3.21], [4.05, 9.43, 8.8], [6.99, 1.76, 1.41], [7.94, 7.37, 3.47], [3.19, 6.26, 9.04], [8.76, 10.09, 10.57], [9.32, 0.81, 7.42], [3.32, 2.1, 9.41], [6.36, 1.13, 8.85], [4.55, 1.75, 3.89], [6.16, 7.59, 0.47], [6.79, 9.69, 6.21], [0.11, 5.44, 8.62], [8.53, 7.82, 8.22], [5.28, 9.36, 3.2], [4.45, 3.9, 6.96], [3.4, 7.16, 1.88], [8.45, 4.06, 7.18], [5.24, 4.41, 0.36], [10.4, 8.08, 5.48]], "O": [[6.53, 5.98, 4.59], [6.2, 2.72, 10.37], [10.62, 9.91, 7.07], [5.4, 3.1, 5.09], [8.78, 3.13, 0.74], [0.14, 0.57, 4.24], [5.95, 3.48, 2.18], [7.72, 2.05, 3.41], [6.49, 7.7, 7.28], [9.65, 0.89, 9.51], [7.89, 10.22, 8.19], [1.56, 8.93, 5.38], [4.36, 6.12, 6.41], [4.52, 8.75, 1.36], [7.78, 2.19, 7.73], [5.26, 6.15, 1.61], [3.13, 5.69, 0.38], [1.97, 5.2, 7.77], [8.22, 0.39, 5.65], [4.38, 0.48, 9.81], [4.73, 7.65, 9.67], [10.39, 4.67, 6.59], [2.26, 9.32, 10.12], [9.82, 3.57, 8.73], [8.6, 0.36, 1.74], [6.47, 4.72, 6.95], [2.84, 5.49, 3.0], [0.33, 1.74, 6.69], [3.01, 4.28, 5.48], [8.59, 8.55, 6.38], [4.51, 4.7, 8.96], [1.05, 4.14, 10.25], [10.62, 7.31, 7.44], [5.3, 0.0, 4.83], [6.59, 8.53, 4.57], [3.93, 7.81, 3.81], [6.87, 8.59, 2.13], [6.97, 0.33, 10.6], [7.63, 8.37, 10.03], [1.53, 7.72, 1.83], [2.93, 7.93, 7.87], [7.02, 5.6, 0.06], [5.46, 10.24, 7.65], [9.25, 8.99, 3.89], [0.1, 5.06, 2.14], [2.8, 1.17, 4.82], [1.3, 6.97, 9.65], [3.11, 2.84, 2.86], [9.07, 7.26, 1.7], [1.55, 1.25, 10.16], [10.03, 8.73, 9.49], [5.47, 0.69, 2.37], [0.71, 3.34, 4.37], [3.54, 3.18, 0.36], [9.21, 6.58, 4.81], [0.96, 6.34, 4.84], [2.31, 0.17, 2.09], [10.68, 9.81, 0.9], [0.7, 2.52, 1.6], [2.49, 10.4, 7.75], [9.8, 6.1, 10.28], [8.24, 5.17, 2.93], [8.58, 3.84, 5.16], [8.58, 5.86, 8.05], [4.99, 2.28, 7.99], [2.67, 2.75, 7.62]]}}, "density": {"method": "The volume that VASP's r²SCAN+rVV10 gave after the learned potential's quench.", "known_error": "It was 4% from the measured density (root mean square) in 45 oxide glasses and dense films.", "g_per_cm3": 9.16}, "thermal_conductivity": {"method": "Calculated by the harmonic theory of Allen and Feldman, in r²SCAN+rVV10 without spin, by our plane-wave PAW DFT code. That relaxed the cell's atoms again at its volume, to 0.003 eV/Å, and found its force constants by perturbation theory, at 500 eV and Γ. They were interpolated to 4×4×4 wavevectors, with the long-ranged forces of the Born charges. A mode's diffusivity sums its couplings to the others by the heat flux, and we gave that sum's delta function a Gaussian's standard deviation of 1.2 meV, which is four spacings of the lower half of the modes. The modes have Bose–Einstein statistics, and the structure is frozen at every temperature. Anharmonicity, the long free paths of sound waves, any electrons' heat and a film's interfaces are left out.", "known_error": "It usually reads low, and it failed its check on films. For about 55 bulk oxide glasses at room temperature, it gave a median 0.8 of the measured value, and 0.65 to 1.1 for eight in ten. About a quarter of those were measured as diffusivities, which we multiplied by our own heat capacities. For 19 oxide and nitride films the median was 0.8 too, but that range was 0.5 to 1.6, and it predicted the changes between one laboratory's films no better than assuming none. In–Zn and In–Ga–Zn oxides read 0.45 to 0.75, and no oxide of Hf or Zr could be checked. Other temperatures are nearly unchecked, and the cold values can be much lower still, as Si₃N₄'s was at 100 K.", "cautions": ["Some of these results are doubtful; see the notes after them."], "at_300_k_w_per_m_k": 0.822, "along_x_y_and_z_at_300_k_w_per_m_k": [0.871, 0.813, 0.782], "by_temperature_w_per_m_k": {"100 K": 0.4, "150 K": 0.554, "200 K": 0.673, "250 K": 0.76, "300 K": 0.822, "400 K": 0.901, "500 K": 0.945, "600 K": 0.971}, "notes_on_the_results": {"cautions": ["In this cell, some interpolated modes away from Γ are imaginary, and are left out."]}}, "dielectric_response": {"method": "Perturbation theory in r²SCAN+rVV10 by our DFT code, on a shifted 2×2×2 mesh, with the ions' part from the harmonic modes at Γ. One soft mode can dominate that part in a cell.", "known_error": "These weren't themselves checked against measurements. In 356 oxide cells both constants were a median 2% above those of a method in VASP, whose static constant erred by about 25% against measured oxides. That one was 1.6 to 1.8 times too high for five of nine films with much La or Zr, and only 0.4 to 0.6 of the four highest measured constants, those of Nb₂O₅, SrTa₂O₆, LaLuO₃ and a bismuth borate.", "electronic_dielectric_constant": 4.32, "static_dielectric_constant": 20.5, "mean_born_charges_e": {"Ge": 3.52, "Hf": 5.0, "O": -2.45}}, "run_times": ["r²SCAN+rVV10 relaxation, perturbation theory with a field and Allen–Feldman sums in our DFT code (99 atoms): 840 s on 16 vCPUs (AMD EPYC)."]}